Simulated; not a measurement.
{"series": "Binding of C₂H₃N₃, to give Sn(II) with n × 1,2,4-triazole, at a net charge of +2", "what_changes": "the number of ligands, n", "about": "These values are gathered from the members' own records, and the series may have further members that aren't given here. A pair of members is compared in the methods that have both. The methods disagree on it if two put it in opposite orders, each by more than any stated margin, and it's otherwise too close to tell if one is within that margin. Signs are counted likewise. A percentage is null where the mean size is within the margin. Agreement between methods doesn't show that they're right.", "quantities": [{"quantity": "log₁₀ K of binding, with 12 outer waters", "methods_and_checks": ["Single points in def2-TZVPD and SMD water, with any CCSD(T) in a local approximation (DLPNO) and near its basis limit, on B3LYP-D4's structures and vibrations of the lowest forms that a learned potential proposed, at 25 °C. Any CCSD(T) has ωB97M-V's outer waters. All methods share their arrangements, which scatter by about 6 kJ/mol a solute, so small differences between members may be chance. Against 553 binding constants that were measured, or follow from measured constants, ωB97M-V's values with 12 outer waters were 2.5 powers of ten off on average (50% of their mean size), with a mean error of +1.8. The other methods' average misses were: PBE0-D3(BJ) 3.3, r²SCAN-D4 2.9, CCSD(T) 2.5 (on 131). Between like-charged cases that differ only in the ion or the ligand, the 2741 changes were off by 67% of their measured mean size, and 92% of the 1754 of a power of ten or more had the right sign. Within one oxidation state, the 2708 changes were off by 67% of their measured mean size, and 92% of the 1736 of a power of ten or more had the right sign. The check of ωB97M-V, whose marks were 2 powers of ten, 50% and 85%, was missed."], "members": [{"member": "n = 1", "note": "[Sn(H₂O)₅]²⁺ + C₂H₃N₃ ⇌ [Sn(C₂H₃N₃)(H₂O)₃]²⁺ + 2 H₂O.", "ωB97M-V": 3.4, "PBE0-D3(BJ)": 2.5, "r²SCAN-D4": 2.6, "CCSD(T)": 4.7}, {"member": "n = 2", "note": "[Sn(C₂H₃N₃)(H₂O)₃]²⁺ + C₂H₃N₃ ⇌ [Sn(C₂H₃N₃)₂(H₂O)₃]²⁺.", "ωB97M-V": -1.0, "PBE0-D3(BJ)": -0.9, "r²SCAN-D4": -1.1, "CCSD(T)": -1.4}], "agreement": {"margin": 0.5, "all methods": {"on_each_member's_sign": {"agree": 2, "disagree": 0}, "on_each_pair's_order": {"agree": 1, "disagree": 0}}, "PBE0-D3(BJ) against ωB97M-V": {"on_each_member's_sign": {"agree": 2, "disagree": 0}, "on_each_pair's_order": {"agree": 1, "disagree": 0}, "mean_difference": -0.4, "mean_absolute_difference_as_percent_of_the_mean_size": 22.7, "mean_absolute_difference_in_changes_between_members_as_percent_of_their_mean_size": 22.7}, "r²SCAN-D4 against ωB97M-V": {"on_each_member's_sign": {"agree": 2, "disagree": 0}, "on_each_pair's_order": {"agree": 1, "disagree": 0}, "mean_difference": -0.45, "mean_absolute_difference_as_percent_of_the_mean_size": 20.5, "mean_absolute_difference_in_changes_between_members_as_percent_of_their_mean_size": 15.9}, "CCSD(T) against ωB97M-V": {"on_each_member's_sign": {"agree": 2, "disagree": 0}, "on_each_pair's_order": {"agree": 1, "disagree": 0}, "mean_difference": 0.45, "mean_absolute_difference_as_percent_of_the_mean_size": 38.6, "mean_absolute_difference_in_changes_between_members_as_percent_of_their_mean_size": 38.6}}}, {"quantity": "log₁₀ K of binding, with no outer waters", "methods_and_checks": ["Single points in def2-TZVPD and SMD water, with any CCSD(T) in a local approximation (DLPNO) and near its basis limit, on B3LYP-D4's structures and vibrations of the lowest forms that a learned potential proposed, at 25 °C. Each species' form was chosen by ωB97M-V, allowing for outer waters, and so needn't be its lowest without them, or in another method. Against 553 binding constants that were measured, or follow from measured constants, ωB97M-V's values with no outer waters were 9.3 powers of ten off on average (185% of their mean size), with a mean error of +9.3. The other methods' average misses were: PBE0-D3(BJ) 10.0, r²SCAN-D4 10.1, LC-ωPBE-D3(BJ) 10.4, CCSD(T) 9.1 (on 188). Between like-charged cases that differ only in the ion or the ligand, the 2741 changes were off by 121% of their measured mean size, and 93% of the 1754 of a power of ten or more had the right sign. Within one oxidation state, the 2708 changes were off by 120% of their measured mean size, and 93% of the 1736 of a power of ten or more had the right sign. The check of ωB97M-V, whose marks were 2 powers of ten, 50% and 85%, was missed."], "members": [{"member": "n = 1", "note": "[Sn(H₂O)₅]²⁺ + C₂H₃N₃ ⇌ [Sn(C₂H₃N₃)(H₂O)₃]²⁺ + 2 H₂O.", "ωB97M-V": 1.2, "PBE0-D3(BJ)": 1.6, "r²SCAN-D4": 0.5, "LC-ωPBE-D3(BJ)": 3.0, "CCSD(T)": 2.5}, {"member": "n = 2", "note": "[Sn(C₂H₃N₃)(H₂O)₃]²⁺ + C₂H₃N₃ ⇌ [Sn(C₂H₃N₃)₂(H₂O)₃]²⁺.", "ωB97M-V": -1.1, "PBE0-D3(BJ)": -0.2, "r²SCAN-D4": -0.4, "LC-ωPBE-D3(BJ)": -0.7, "CCSD(T)": -1.4}], "agreement": {"margin": 0.5, "all methods": {"on_each_member's_sign": {"agree": 0, "disagree": 0, "too_close_to_tell": 2}, "on_each_pair's_order": {"agree": 1, "disagree": 0}}, "PBE0-D3(BJ) against ωB97M-V": {"on_each_member's_sign": {"agree": 1, "disagree": 0, "too_close_to_tell": 1}, "on_each_pair's_order": {"agree": 1, "disagree": 0}, "mean_difference": 0.65, "mean_absolute_difference_as_percent_of_the_mean_size": 56.5, "mean_absolute_difference_in_changes_between_members_as_percent_of_their_mean_size": 21.7}, "r²SCAN-D4 against ωB97M-V": {"on_each_member's_sign": {"agree": 0, "disagree": 0, "too_close_to_tell": 2}, "on_each_pair's_order": {"agree": 1, "disagree": 0}, "mean_difference": 0.0, "mean_absolute_difference_as_percent_of_the_mean_size": 60.9, "mean_absolute_difference_in_changes_between_members_as_percent_of_their_mean_size": 60.9}, "LC-ωPBE-D3(BJ) against ωB97M-V": {"on_each_member's_sign": {"agree": 2, "disagree": 0}, "on_each_pair's_order": {"agree": 1, "disagree": 0}, "mean_difference": 1.1, "mean_absolute_difference_as_percent_of_the_mean_size": 95.7, "mean_absolute_difference_in_changes_between_members_as_percent_of_their_mean_size": 60.9}, "CCSD(T) against ωB97M-V": {"on_each_member's_sign": {"agree": 2, "disagree": 0}, "on_each_pair's_order": {"agree": 1, "disagree": 0}, "mean_difference": 0.5, "mean_absolute_difference_as_percent_of_the_mean_size": 69.6, "mean_absolute_difference_in_changes_between_members_as_percent_of_their_mean_size": 69.6}}}, {"quantity": "the product's shortest bond from the centre to that ligand, in Å", "methods_and_checks": ["B3LYP-D4 in C-PCM water, with no outer waters. Each species' form was chosen by ωB97M-V, allowing for outer waters, and so needn't be its lowest without them, or in another method."], "members": [{"member": "n = 1", "note": "In [Sn(C₂H₃N₃)(H₂O)₃]²⁺.", "B3LYP-D4": 2.292}, {"member": "n = 2", "note": "In [Sn(C₂H₃N₃)₂(H₂O)₃]²⁺.", "B3LYP-D4": 2.331}]}]}